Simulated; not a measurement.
{"formula": "KUO3I", "space_group": "P2_1/m", "property": "spin–orbit splittings at the band edges", "method": {"name": "r²SCAN with spin–orbit coupling", "program": "dft", "known_error": "In our tests on 11 semiconductors with no atom heavier than tellurium, r²SCAN's split-off energies were typically 5% under the measured ones (in Carrier and Wei, arXiv:cond-mat/0403409), while its gaps are usually too narrow, and its spin splittings have had only one test against measurement (Sakano et al., arXiv:1205.3005)."}, "notes": ["The bands, and so the gap, were made self-consistent with spin–orbit coupling, with no atom moved.", "The crystal has an inversion, which with time reversal keeps every level twofold, so no band's spins are split.", "The remaining notes are on the crystal's structure and ground state.", "Where empty 5f levels set the gap, that in r²SCAN can be far narrower than a hybrid functional's, and we haven't tested it against measurement.", "With spin–orbit coupling a gap in r²SCAN is usually too narrow, so it needn't be nearer the real one than the gap without."], "structure": {"cell": {"a": 7.02, "b": 4.2, "c": 9.472, "beta": 99.76}, "sites": [["K", "2e", 0.1164, 0.25, 0.2043], ["U", "2e", 0.4056, 0.25, 0.844], ["O", "2e", 0.1608, 0.25, 0.8881], ["O", "2e", 0.5408, 0.25, 0.0789], ["O", "2e", 0.6438, 0.25, 0.7929], ["I", "2e", 0.741, 0.25, 0.4172]], "relaxed_in": "r²SCAN", "starting_structure": "a calculated one, made by putting other elements into a structure from the Materials Project or the Crystallography Open Database and relaxing it with the learned potential PET-OMat"}, "values": {"r²SCAN_gap_without_the_coupling_eV": 1.49, "r²SCAN_gap_with_the_coupling_eV": 1.05, "valence_top_at": "Γ", "conduction_bottom_at": "Γ", "valence_spin_splitting_meV": 0, "valence_spin_splitting_coefficient_α_eV_Å": 0, "conduction_spin_splitting_meV": 0, "conduction_spin_splitting_coefficient_α_eV_Å": 0}, "ground_state": {"method": "r²SCAN", "program": "dft", "energy_above_hull_meV_per_atom": 0, "magnetic_order": "none"}, "notes_on_the_results": {"notes": ["Without the coupling, neither edge is a threefold level that lies clear of the other bands, so no split-off energy is given."]}, "run_times": {"this_property": ["r²SCAN+SOC single point with band energies (12 atoms, 36 k-points, with a search for the band edges over many further k-points): 18 s on 16 vCPUs (Intel Xeon)."]}}